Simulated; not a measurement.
{"formula": "Pb3SnTe4", "space_group": "Pm-3m", "property": "a calculation that gave no result", "of": {"calculation": "a search for hops in a learned potential", "settings": {"ion": "Te", "by": "interstitial"}}, "method": {"name": "a search for hops in a learned potential, for the crystal as relaxed in r²SCAN+rVV10", "program": "UPET 0.3.1, and the DFT code"}, "notes": ["The remaining notes are on the crystal's structure and ground state.", "Without spin–orbit coupling, the gap in r²SCAN+rVV10 of a compound of Pb, Bi or Po can be far wider than the real one, as it is in PbTe and Bi₂Te₃.", "With spin–orbit coupling a gap in r²SCAN+rVV10 is usually too narrow, so it needn't be nearer the real one than the gap without."], "structure": {"cell": {"a": 6.454}, "sites": [["Pb", "3c", 0, 0.5, 0.5], ["Sn", "1a", 0, 0, 0], ["Te", "1b", 0.5, 0.5, 0.5], ["Te", "3d", 0.5, 0, 0]], "relaxed_in": "r²SCAN+rVV10", "starting_structure": "an ordered model of a disordered alloy, made by putting other elements into a structure from the Materials Project or the Crystallography Open Database and relaxing it with the learned potential PET-OMat"}, "ground_state": {"method": "r²SCAN+rVV10", "program": "dft", "energy_above_hull_meV_per_atom": 5, "magnetic_order": "none"}, "notes_on_the_results": {"notes": ["No barrier is given for interstitial Te, since the learned potential PET-MAD lets the extra Te bond to another, as a neutral atom would and an ion wouldn't, so it may have missed the ion's own hops. So DFT had no sound path to calculate. The search ran in the learned potential PET-MAD, in a supercell of 64 atoms that repeats every 12.9 Å, with the crystal's lattice held. The interstitial and its saddles were then relaxed again in a cell of 256 atoms (22.4 Å), whose energies are given. The potential has no notion of charge. In PET-MAD the perfect supercell is slightly unstable: relaxed from small random shifts, its atoms end up to 0.11 Å from their sites, and its energy falls by 0.7 meV per atom, or 0.04 eV in all. The hops are those of the distorted supercell, with one of each kind standing for the rest. The interstitial can rest in several forms. Form A is a pair of Te atoms 2.67 Å apart that share one Te2 site. Form B, which is 0.05 eV higher, is at (0.05, 0.23, 0.23), with 1 Sn at 2.80 Å and 1 Pb at 2.98 Å. Form C, which is 0.36 eV higher, is at (0.19, 0.19, 0.19), with 1 Sn at 2.72 Å and 3 Pb at 3.14 Å. Form D, which is 0.47 eV higher, is at (0.31, 0.31, 0.43), with 3 Pb at 2.93 to 3.19 Å, 2 Sn at 4.03 to 4.68 Å, 2 Te at 2.71 to 3.05 Å and 2 more Te at 3.76 Å. Energies are counted from the interstitial's lowest form. The interstitial's lowest hops are one from form A to form A, in which the interstitial only turns in place, 2 atoms moving by 1.06 and 1.06 Å, with its saddle at 0.05 eV; one from form B to form C, of 0.94 Å, at 0.16 eV in the smaller cell; one from form A to form C, in which 2 atoms move together, by 1.31 and 1.29 Å, at 0.17 eV in the smaller cell. A saddle that is given only for the smaller cell couldn't be followed into the larger. Of 12 candidate hops, 3 were followed to a saddle. As the potential relaxes them, without DFT, the hops that it followed to a saddle cross the crystal in all three directions at 0.17 eV, which fails a check and may be far off. That figure doesn't count as a value. Every barrier, place, length and energy here, but the perfect crystal's, comes from structures that the learned potential relaxed and DFT didn't. The potential's own figures are also in doubt, since the interstitial's forms shift against each other by 0.27 eV between supercells of 64 and 256 atoms. Within one search, any second potential only recalculates the energies, with no atom moved, and its figures aren't given here."]}, "run_times": {"this_calculation": ["The learned potential PET-MAD, relaxations and nudged elastic bands for an interstitial's hops (65 atoms, at least 3 paths, minima and saddles relaxed again with 257 atoms): 4.6 min on 16 vCPUs (Intel Xeon)."]}}